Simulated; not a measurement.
{"material": "amorphous Lu₀.₇Ga₀.₃O₁.₀₉N₀.₂₇ on Si", "family": "amorphous insulators on silicon, germanium and other cubic channels", "design": {"channel": "Si", "host": "Lu", "guest": "Ga", "share": 0.3, "nitrogen": 0.2}, "what": "one periodic stack of amorphous Lu₀.₇Ga₀.₃O₁.₀₉N₀.₂₇ and Si(001), with two interfaces", "formula": "Ga15Lu35N16O67Si88", "method": "A stack is periodic, with two abrupt interfaces on Si(001), and has no native oxide, interlayer, hydrogen or fixed charge. The insulator has just enough extra anions to take the electrons of the faces' cut bonds. The insulator was melted and quenched between the faces by the learned potential PET-MAD, with every mass set to 25 u, under restraints that keep the channel whole, its back bonds free of anions, the anions apart and the film unpolarised. Then r²SCAN relaxed it for up to about eight steps at one k-point, with the channel's inner planes held, and lined up the two sides by the potentials at their atoms. The insulator's edges are medians over 6 cells of the glass alone, which PET-MAD quenched and r²SCAN relaxed. They are from PBE0 with 1/ε∞ of exact exchange, in one snapshot of PET-MAD's zero-point and 300 K vibrations. The channel's edges are HSE06's at r²SCAN's lattice, with the valence edge raised as spin–orbit coupling raises r²SCAN's. The code is our DFT code, but for the channel's lattice and spin–orbit shift and the glass's ε∞, which are VASP's.", "check_against_measurements": {"summary": "This method failed its check, against internal photoemission from one group on 12 channels and photoemission from seven groups on silicon. Between channels, a change in the insulator's conduction edge over the channel's valence edge was 0.68 eV off (root mean square), where 0.5 was allowed and predicting no change gives 0.70. A change of insulator was 0.69 eV off for electrons, against 0.64, and 0.87 for holes, against 0.92. Without silica, both were about twice as far off as predicting no change. Against internal photoemission, the conduction edges of insulators other than silica lay 0.5 eV too low on silicon, on average, and 0.5 eV too high on germanium. Barriers for holes were 0.7 eV too high on average, and Al₂O₃'s and HfO₂'s on silicon 0.9 to 2.3 eV too high. Nine of the alloy channels weren't compared, SiGe among them. The channel's gap, which the barrier for electrons subtracts, is unchecked, as are the density, the permittivity and the bonds.", "properties": {}}, "caveats": ["The potential feels no long-range field, and it sets where the ions near the interface end up, and so the interface's dipole. Melting eight pairs again in r²SCAN moved their mean barriers by up to 0.7 eV, and the standard errors leave that out.", "A stack has a gap if r²SCAN gives it over 0.3 eV at its one k-point. The others are averaged in, and the mean is unsound if they are the majority.", "By our own rule, a cell is partly crystallised if its cations' strongest Bragg peak is over half a perfect crystal's. Glassy ones have 0.15 to 0.4 of it, and some lie between.", "The hybrid's gaps of these glasses can miss those of real films by about 2 eV either way. Silica's is 9.9 eV against a measured 8.9 (Afanas'ev and Stesmans, 2000)."], "against_photoemission": "This very pair wasn't compared. In the check's Lu₂O₃ on Si, the insulator's conduction edge over the channel's valence edge is 0.32 eV below one group's measured value, and the barrier for holes is 0.57 eV above what follows from that group's gap of the insulator. Nitrogen moves the valence edge, and this design may miss by another amount.", "this_stack": {"electron_barrier_ev": 0.588, "hole_barrier_ev": 2.48, "r2scan_gap_at_one_k_point_ev": 1.191}, "mean_of_all_stacks": {"electron_barrier_ev": 1.0, "hole_barrier_ev": 2.075, "percent_with_a_gap": 60.0}, "partly_crystallised": false, "strongest_bragg_peak_of_the_cations": 0.27, "mean_atom_of_the_channel_faces": {"bonds_to_insulator_anions": 2.0, "bonds_to_insulator_cations": 0.0, "bonds_along_the_face": 0.0, "share_with_under_four_bonds": 0.0}, "largest_force_left_ev_angstrom": 0.621, "quench_ps": 13.8, "structure_from_learned_potential": {"lattice_angstrom": [[10.88, 0.0, 0.0], [0.0, 10.88, 0.0], [0.0, 0.0, 31.192]], "sites_fractional": [["Si", 0.0134, 0.007, 0.4464], ["Si", 0.2167, 0.2249, 0.44], ["Si", 0.0083, 0.5106, 0.4375], ["Si", 0.1933, 0.7258, 0.437], ["Si", 0.5261, 0.0028, 0.4366], ["Si", 0.7098, 0.2339, 0.4397], ["Si", 0.4931, 0.527, 0.4299], ["Si", 0.7269, 0.7239, 0.4342], ["Si", 0.1177, 0.3685, 0.3939], ["Si", 0.369, 0.1157, 0.3983], ["Si", 0.1062, 0.876, 0.3932], ["Si", 0.3542, 0.6384, 0.3907], ["Si", 0.6083, 0.3722, 0.393], ["Si", 0.8697, 0.1234, 0.4004], ["Si", 0.6327, 0.8747, 0.3901], ["Si", 0.8708, 0.6168, 0.3922], ["Si", 0.9915, 0.2459, 0.351], ["Si", 0.2469, 0.9941, 0.3511], ["Si", 0.9918, 0.7471, 0.3486], ["Si", 0.2442, 0.4946, 0.3494], ["Si", 0.4884, 0.2423, 0.3502], ["Si", 0.7566, 0.0035, 0.3496], ["Si", 0.497, 0.7519, 0.3486], ["Si", 0.7438, 0.4932, 0.3494], ["Si", 0.125, 0.125, 0.3052], ["Si", 0.375, 0.375, 0.3052], ["Si", 0.125, 0.625, 0.3052], ["Si", 0.375, 0.875, 0.3052], ["Si", 0.625, 0.125, 0.3052], ["Si", 0.875, 0.375, 0.3052], ["Si", 0.625, 0.625, 0.3052], ["Si", 0.875, 0.875, 0.3052], ["Si", 0.0, 0.0, 0.2616], ["Si", 0.25, 0.25, 0.2616], ["Si", 0.0, 0.5, 0.2616], ["Si", 0.25, 0.75, 0.2616], ["Si", 0.5, 0.0, 0.2616], ["Si", 0.75, 0.25, 0.2616], ["Si", 0.5, 0.5, 0.2616], ["Si", 0.75, 0.75, 0.2616], ["Si", 0.125, 0.375, 0.218], ["Si", 0.375, 0.125, 0.218], ["Si", 0.125, 0.875, 0.218], ["Si", 0.375, 0.625, 0.218], ["Si", 0.625, 0.375, 0.218], ["Si", 0.875, 0.125, 0.218], ["Si", 0.625, 0.875, 0.218], ["Si", 0.875, 0.625, 0.218], ["Si", 0.0, 0.25, 0.1744], ["Si", 0.25, 0.0, 0.1744], ["Si", 0.0, 0.75, 0.1744], ["Si", 0.25, 0.5, 0.1744], ["Si", 0.5, 0.25, 0.1744], ["Si", 0.75, 0.0, 0.1744], ["Si", 0.5, 0.75, 0.1744], ["Si", 0.75, 0.5, 0.1744], ["Si", 0.125, 0.125, 0.1308], ["Si", 0.375, 0.375, 0.1308], ["Si", 0.125, 0.625, 0.1308], ["Si", 0.375, 0.875, 0.1308], ["Si", 0.625, 0.125, 0.1308], ["Si", 0.875, 0.375, 0.1308], ["Si", 0.625, 0.625, 0.1308], ["Si", 0.875, 0.875, 0.1308], ["Si", 0.0034, 0.9953, 0.0852], ["Si", 0.2526, 0.2482, 0.087], ["Si", 0.9901, 0.5103, 0.088], ["Si", 0.254, 0.7442, 0.0862], ["Si", 0.508, 0.9967, 0.0876], ["Si", 0.7486, 0.2486, 0.0874], ["Si", 0.4999, 0.4993, 0.0851], ["Si", 0.7515, 0.7514, 0.0825], ["Si", 0.1234, 0.387, 0.0503], ["Si", 0.382, 0.118, 0.0449], ["Si", 0.1312, 0.8658, 0.0412], ["Si", 0.3765, 0.6219, 0.0389], ["Si", 0.6206, 0.3671, 0.0421], ["Si", 0.8755, 0.1249, 0.044], ["Si", 0.6361, 0.8898, 0.0385], ["Si", 0.8708, 0.6208, 0.0353], ["Si", 0.9894, 0.275, 0.009], ["Si", 0.2854, 0.9713, 0.0016], ["Si", 0.0265, 0.7274, 0.994], ["Si", 0.219, 0.5098, 0.9989], ["Si", 0.5139, 0.2217, 0.9975], ["Si", 0.7412, 0.0468, 0.9895], ["Si", 0.4927, 0.7725, 0.0005], ["Si", 0.7647, 0.4561, 0.9941], ["N", 0.1075, 0.6143, 0.4617], ["O", 0.7573, 0.3362, 0.7891], ["Lu", 0.7032, 0.9072, 0.6277], ["Lu", 0.1721, 0.5853, 0.602], ["Lu", 0.5201, 0.9847, 0.747], ["O", 0.6578, 0.0949, 0.6522], ["O", 0.7439, 0.5455, 0.6433], ["O", 0.0746, 0.2798, 0.7049], ["Lu", 0.8908, 0.4351, 0.8361], ["O", 0.328, 0.6441, 0.6417], ["O", 0.5916, 0.4361, 0.7177], ["O", 0.7975, 0.517, 0.55], ["Ga", 0.3693, 0.6986, 0.8545], ["O", 0.8208, 0.0162, 0.9448], ["Lu", 0.4479, 0.736, 0.6001], ["O", 0.9771, 0.935, 0.4885], ["N", 0.6379, 0.9695, 0.5553], ["Lu", 0.4761, 0.9776, 0.8725], ["Lu", 0.1478, 0.3082, 0.6366], ["O", 0.3882, 0.5734, 0.8116], ["O", 0.7598, 0.685, 0.878], ["O", 0.2372, 0.1613, 0.7772], ["O", 0.7847, 0.2859, 0.8766], ["O", 0.2601, 0.8, 0.477], ["O", 0.4514, 0.1647, 0.7191], ["Lu", 0.9998, 0.7394, 0.7287], ["N", 0.9374, 0.1348, 0.8125], ["Lu", 0.4289, 0.1145, 0.6494], ["O", 0.4344, 0.2627, 0.9543], ["O", 0.6081, 0.7341, 0.6397], ["O", 0.0973, 0.495, 0.6569], ["Ga", 0.9549, 0.8704, 0.5775], ["O", 0.229, 0.4198, 0.957], ["N", 0.6373, 0.1531, 0.9737], ["O", 0.5442, 0.3546, 0.5475], ["O", 0.0187, 0.358, 0.8817], ["N", 0.9132, 0.9923, 0.6146], ["O", 0.7761, 0.7528, 0.4831], ["Lu", 0.9087, 0.231, 0.7475], ["Ga", 0.9334, 0.9653, 0.8183], ["N", 0.0775, 0.7612, 0.5645], ["Ga", 0.0653, 0.7443, 0.8303], ["O", 0.0291, 0.5923, 0.8501], ["O", 0.3661, 0.8651, 0.5496], ["Ga", 0.4238, 0.3254, 0.587], ["O", 0.8164, 0.2912, 0.6856], ["Lu", 0.6657, 0.7629, 0.8191], ["N", 0.8201, 0.8361, 0.6925], ["Lu", 0.6344, 0.2442, 0.7012], ["O", 0.5811, 0.1356, 0.8702], ["Ga", 0.2144, 0.7955, 0.5344], ["Lu", 0.4444, 0.7285, 0.4965], ["O", 0.9275, 0.4619, 0.4782], ["Lu", 0.8976, 0.4571, 0.6637], ["O", 0.7683, 0.9329, 0.84], ["Ga", 0.3672, 0.2743, 0.7575], ["O", 0.3253, 0.5728, 0.89], ["O", 0.1161, 0.1182, 0.4534], ["Lu", 0.8404, 0.8443, 0.9072], ["Lu", 0.1137, 0.2314, 0.8321], ["O", 0.6969, 0.47, 0.9481], ["O", 0.3128, 0.9412, 0.7309], ["Lu", 0.4318, 0.481, 0.6783], ["O", 0.7866, 0.2232, 0.5655], ["Lu", 0.2825, 0.7708, 0.6965], ["Lu", 0.927, 0.2087, 0.9167], ["Lu", 0.7291, 0.1508, 0.8239], ["O", 0.4505, 0.6531, 0.7173], ["Ga", 0.6927, 0.817, 0.5335], ["O", 0.437, 0.5148, 0.4796], ["O", 0.4517, 0.9715, 0.8065], ["Lu", 0.6633, 0.6732, 0.711], ["Ga", 0.4716, 0.9828, 0.5687], ["O", 0.2636, 0.3386, 0.8684], ["Ga", 0.6189, 0.4352, 0.7779], ["O", 0.2379, 0.1374, 0.6538], ["O", 0.1235, 0.6153, 0.9767], ["O", 0.4851, 0.3119, 0.6445], ["O", 0.6797, 0.5919, 0.7828], ["O", 0.5709, 0.717, 0.9619], ["Lu", 0.8405, 0.1739, 0.6273], ["Lu", 0.1585, 0.0948, 0.7134], ["N", 0.311, 0.4166, 0.7287], ["O", 0.996, 0.8764, 0.8692], ["Lu", 0.259, 0.9536, 0.8001], ["O", 0.8807, 0.3566, 0.9822], ["O", 0.6076, 0.6258, 0.4479], ["Lu", 0.911, 0.3627, 0.5421], ["O", 0.9281, 0.5564, 0.7216], ["O", 0.7264, 0.3055, 0.4859], ["N", 0.1858, 0.6571, 0.7425], ["O", 0.1018, 0.8329, 0.6777], ["O", 0.2268, 0.7951, 0.8468], ["O", 0.9694, 0.3183, 0.6103], ["Lu", 0.1078, 0.4619, 0.7329], ["Ga", 0.3354, 0.5772, 0.7567], ["Lu", 0.6313, 0.1748, 0.5335], ["O", 0.4779, 0.3405, 0.7987], ["O", 0.544, 0.4402, 0.8777], ["N", 0.8162, 0.7672, 0.5733], ["O", 0.4546, 0.927, 0.6276], ["Ga", 0.3989, 0.4325, 0.8491], ["O", 0.0642, 0.5016, 0.5482], ["Ga", 0.8002, 0.9801, 0.727], ["O", 0.5014, 0.9032, 0.4737], ["Lu", 0.6005, 0.6113, 0.9082], ["Lu", 0.9461, 0.6477, 0.5208], ["N", 0.0294, 0.8548, 0.7853], ["Lu", 0.2435, 0.2306, 0.9337], ["Lu", 0.6128, 0.2856, 0.9125], ["O", 0.2893, 0.0241, 0.866], ["O", 0.6138, 0.1191, 0.458], ["O", 0.9928, 0.7976, 0.9496], ["N", 0.9587, 0.0547, 0.7118], ["Lu", 0.6317, 0.4905, 0.5137], ["O", 0.0649, 0.2221, 0.9679], ["O", 0.4485, 0.1486, 0.5775], ["Lu", 0.2455, 0.4639, 0.5168], ["N", 0.6982, 0.0998, 0.7512], ["O", 0.3058, 0.6432, 0.5459], ["O", 0.3838, 0.8681, 0.9822], ["Ga", 0.718, 0.6353, 0.5952], ["O", 0.6272, 0.8255, 0.7523], ["Lu", 0.1527, 0.9427, 0.9044], ["Ga", 0.9636, 0.9308, 0.6679], ["N", 0.5804, 0.6705, 0.5475], ["O", 0.2412, 0.0367, 0.9571], ["N", 0.2722, 0.4005, 0.5871], ["O", 0.0234, 0.3695, 0.7893], ["N", 0.5168, 0.7744, 0.8659], ["O", 0.2566, 0.2998, 0.4819], ["Lu", 0.1483, 0.5049, 0.8993], ["O", 0.0868, 0.1223, 0.8921]]}, "structure_after_r2scan": {"lattice_angstrom": [[10.88, 0.0, 0.0], [0.0, 10.88, 0.0], [0.0, 0.0, 31.192]], "sites_fractional": [["Si", 0.0194, 0.014, 0.4517], ["Si", 0.2235, 0.2286, 0.4408], ["Si", 0.0248, 0.5157, 0.4362], ["Si", 0.2139, 0.7292, 0.4365], ["Si", 0.5375, 0.0078, 0.4369], ["Si", 0.7167, 0.2413, 0.4365], ["Si", 0.5061, 0.5308, 0.4299], ["Si", 0.7405, 0.7289, 0.4316], ["Si", 0.126, 0.3687, 0.3935], ["Si", 0.3741, 0.117, 0.3998], ["Si", 0.1118, 0.879, 0.397], ["Si", 0.3645, 0.6376, 0.39], ["Si", 0.613, 0.3754, 0.391], ["Si", 0.8759, 0.1257, 0.4017], ["Si", 0.638, 0.8783, 0.3894], ["Si", 0.8813, 0.6175, 0.3912], ["Si", 0.9956, 0.2474, 0.351], ["Si", 0.2483, 0.9972, 0.3521], ["Si", 0.9981, 0.753, 0.3491], ["Si", 0.2482, 0.4964, 0.3488], ["Si", 0.4896, 0.2431, 0.35], ["Si", 0.7613, 0.0071, 0.3492], ["Si", 0.5018, 0.7553, 0.348], ["Si", 0.7486, 0.4971, 0.3486], ["Si", 0.125, 0.125, 0.3052], ["Si", 0.375, 0.375, 0.3052], ["Si", 0.125, 0.625, 0.3052], ["Si", 0.375, 0.875, 0.3052], ["Si", 0.625, 0.125, 0.3052], ["Si", 0.875, 0.375, 0.3052], ["Si", 0.625, 0.625, 0.3052], ["Si", 0.875, 0.875, 0.3052], ["Si", 0.0, 0.0, 0.2616], ["Si", 0.25, 0.25, 0.2616], ["Si", 0.0, 0.5, 0.2616], ["Si", 0.25, 0.75, 0.2616], ["Si", 0.5, 0.0, 0.2616], ["Si", 0.75, 0.25, 0.2616], ["Si", 0.5, 0.5, 0.2616], ["Si", 0.75, 0.75, 0.2616], ["Si", 0.125, 0.375, 0.218], ["Si", 0.375, 0.125, 0.218], ["Si", 0.125, 0.875, 0.218], ["Si", 0.375, 0.625, 0.218], ["Si", 0.625, 0.375, 0.218], ["Si", 0.875, 0.125, 0.218], ["Si", 0.625, 0.875, 0.218], ["Si", 0.875, 0.625, 0.218], ["Si", 0.0, 0.25, 0.1744], ["Si", 0.25, 0.0, 0.1744], ["Si", 0.0, 0.75, 0.1744], ["Si", 0.25, 0.5, 0.1744], ["Si", 0.5, 0.25, 0.1744], ["Si", 0.75, 0.0, 0.1744], ["Si", 0.5, 0.75, 0.1744], ["Si", 0.75, 0.5, 0.1744], ["Si", 0.125, 0.125, 0.1308], ["Si", 0.375, 0.375, 0.1308], ["Si", 0.125, 0.625, 0.1308], ["Si", 0.375, 0.875, 0.1308], ["Si", 0.625, 0.125, 0.1308], ["Si", 0.875, 0.375, 0.1308], ["Si", 0.625, 0.625, 0.1308], ["Si", 0.875, 0.875, 0.1308], ["Si", 0.0003, 0.9993, 0.0853], ["Si", 0.2507, 0.2498, 0.0871], ["Si", 0.9942, 0.5053, 0.087], ["Si", 0.255, 0.7447, 0.0862], ["Si", 0.5042, 0.9987, 0.0882], ["Si", 0.7515, 0.2463, 0.0858], ["Si", 0.5002, 0.5003, 0.0853], ["Si", 0.7495, 0.7529, 0.0837], ["Si", 0.1219, 0.3779, 0.0461], ["Si", 0.3818, 0.1248, 0.0452], ["Si", 0.1309, 0.8725, 0.0435], ["Si", 0.3785, 0.6226, 0.0379], ["Si", 0.6224, 0.3704, 0.0424], ["Si", 0.8752, 0.1207, 0.039], ["Si", 0.6282, 0.8879, 0.0401], ["Si", 0.8735, 0.6267, 0.0378], ["Si", 0.9844, 0.2742, 0.0012], ["Si", 0.2793, 0.9811, 0.0033], ["Si", 0.0316, 0.7319, 0.9978], ["Si", 0.2218, 0.5113, 0.9989], ["Si", 0.5175, 0.2262, 0.9977], ["Si", 0.7267, 0.0334, 0.9901], ["Si", 0.4857, 0.7791, 0.9983], ["Si", 0.7663, 0.4701, 0.9972], ["N", 0.1248, 0.6193, 0.4607], ["O", 0.7841, 0.3395, 0.7807], ["Lu", 0.743, 0.9216, 0.6238], ["Lu", 0.2036, 0.6003, 0.6013], ["Lu", 0.5775, 0.9917, 0.7437], ["O", 0.6898, 0.1146, 0.6486], ["O", 0.7807, 0.5661, 0.6376], ["O", 0.1192, 0.282, 0.7049], ["Lu", 0.9071, 0.4656, 0.8287], ["O", 0.3626, 0.6568, 0.6426], ["O", 0.6317, 0.4513, 0.7133], ["O", 0.8285, 0.5303, 0.5481], ["Ga", 0.3864, 0.729, 0.851], ["O", 0.7759, 0.9704, 0.9451], ["Lu", 0.4817, 0.752, 0.6009], ["O", 0.9877, 0.957, 0.4989], ["N", 0.667, 0.9868, 0.5534], ["Lu", 0.5738, 0.9782, 0.8803], ["Lu", 0.1821, 0.3127, 0.6351], ["O", 0.3876, 0.5803, 0.8159], ["O", 0.7872, 0.6897, 0.8773], ["O", 0.2854, 0.1782, 0.779], ["O", 0.8023, 0.3222, 0.8722], ["O", 0.2856, 0.8013, 0.4762], ["O", 0.4946, 0.1771, 0.7179], ["Lu", 0.0305, 0.7575, 0.7251], ["N", 0.9567, 0.1544, 0.8204], ["Lu", 0.4701, 0.131, 0.6464], ["O", 0.4439, 0.2775, 0.9545], ["O", 0.6428, 0.7539, 0.641], ["O", 0.1281, 0.5014, 0.6556], ["Ga", 0.9842, 0.9027, 0.564], ["O", 0.2348, 0.4356, 0.9532], ["N", 0.6358, 0.1507, 0.9738], ["O", 0.5788, 0.3731, 0.5486], ["O", 0.0436, 0.3789, 0.8719], ["N", 0.9526, 0.0113, 0.6097], ["O", 0.7973, 0.7625, 0.4791], ["Lu", 0.9437, 0.2276, 0.7453], ["Ga", 0.9412, 0.9836, 0.8226], ["N", 0.1033, 0.7763, 0.5625], ["Ga", 0.0806, 0.7729, 0.8236], ["O", 0.0519, 0.6177, 0.8441], ["O", 0.3945, 0.875, 0.5501], ["Ga", 0.4537, 0.3439, 0.586], ["O", 0.8603, 0.2997, 0.6832], ["Lu", 0.716, 0.7707, 0.8149], ["N", 0.8663, 0.8479, 0.6842], ["Lu", 0.679, 0.2531, 0.7006], ["O", 0.6117, 0.1667, 0.8732], ["Ga", 0.244, 0.8055, 0.5343], ["Lu", 0.4702, 0.7336, 0.497], ["O", 0.9479, 0.4665, 0.4779], ["Lu", 0.9283, 0.4672, 0.6578], ["O", 0.7781, 0.9553, 0.8487], ["Ga", 0.4069, 0.2881, 0.7535], ["O", 0.3097, 0.6621, 0.8966], ["O", 0.1224, 0.1248, 0.4574], ["Lu", 0.872, 0.8424, 0.9069], ["Lu", 0.1501, 0.2656, 0.8257], ["O", 0.7, 0.4943, 0.9511], ["O", 0.3638, 0.9525, 0.7369], ["Lu", 0.4649, 0.5017, 0.6794], ["O", 0.8179, 0.2372, 0.5608], ["Lu", 0.3211, 0.7858, 0.6995], ["Lu", 0.9576, 0.2208, 0.8943], ["Lu", 0.7338, 0.1751, 0.82], ["O", 0.4739, 0.6647, 0.7222], ["Ga", 0.7188, 0.8355, 0.5292], ["O", 0.456, 0.519, 0.4803], ["O", 0.5436, 0.0235, 0.8068], ["Lu", 0.7358, 0.6878, 0.7], ["Ga", 0.4996, 0.9968, 0.5659], ["O", 0.2896, 0.3711, 0.8635], ["Ga", 0.6577, 0.4512, 0.772], ["O", 0.278, 0.1454, 0.6532], ["O", 0.1252, 0.6193, 0.9825], ["O", 0.5113, 0.3321, 0.6433], ["O", 0.7334, 0.5914, 0.7869], ["O", 0.5585, 0.7427, 0.9554], ["Lu", 0.8704, 0.186, 0.6218], ["Lu", 0.2066, 0.0982, 0.7135], ["N", 0.3405, 0.4306, 0.7292], ["O", 0.031, 0.8987, 0.8685], ["Lu", 0.3515, 0.9996, 0.8076], ["O", 0.8754, 0.369, 0.9839], ["O", 0.6219, 0.6315, 0.4474], ["Lu", 0.9456, 0.3753, 0.54], ["O", 0.9413, 0.5842, 0.7132], ["O", 0.7362, 0.3177, 0.4816], ["N", 0.2078, 0.6693, 0.7417], ["O", 0.1485, 0.8534, 0.6758], ["O", 0.2466, 0.8347, 0.8298], ["O", 0.0038, 0.3279, 0.6076], ["Lu", 0.135, 0.4741, 0.7278], ["Ga", 0.3563, 0.5898, 0.7587], ["Lu", 0.6564, 0.1892, 0.5314], ["O", 0.52, 0.3544, 0.7952], ["O", 0.5511, 0.4582, 0.8815], ["N", 0.845, 0.7912, 0.5689], ["O", 0.4899, 0.9433, 0.6255], ["Ga", 0.4354, 0.4333, 0.8421], ["O", 0.0914, 0.5168, 0.5484], ["Ga", 0.8543, 0.9645, 0.7315], ["O", 0.5232, 0.9123, 0.4761], ["Lu", 0.6171, 0.6317, 0.9056], ["Lu", 0.9766, 0.6603, 0.5188], ["N", 0.9569, 0.8463, 0.7845], ["Lu", 0.2559, 0.2434, 0.9336], ["Lu", 0.6363, 0.3093, 0.9168], ["O", 0.3795, 1.0, 0.8762], ["O", 0.6235, 0.1276, 0.4569], ["O", 0.0037, 0.7989, 0.9527], ["N", 0.0114, 0.0488, 0.7149], ["Lu", 0.6636, 0.5, 0.5102], ["O", 0.052, 0.2326, 0.9562], ["O", 0.4783, 0.1647, 0.575], ["Lu", 0.2698, 0.4739, 0.5158], ["N", 0.7525, 0.1032, 0.7463], ["O", 0.3346, 0.6533, 0.5467], ["O", 0.374, 0.8759, 0.9839], ["Ga", 0.7532, 0.6515, 0.5882], ["O", 0.6868, 0.8321, 0.7475], ["Lu", 0.2067, 0.9517, 0.9], ["Ga", 0.0083, 0.9488, 0.6623], ["N", 0.6122, 0.6851, 0.5468], ["O", 0.2341, 0.0507, 0.9591], ["N", 0.2984, 0.4112, 0.5855], ["O", 0.0423, 0.3865, 0.7824], ["N", 0.5486, 0.7789, 0.8541], ["O", 0.2619, 0.3081, 0.4824], ["Lu", 0.1765, 0.5304, 0.8934], ["O", 0.1585, 0.14, 0.8809]]}, "definitions": "The barrier for holes is the channel's valence edge less the insulator's, and that for electrons is the insulator's conduction edge less the channel's. By our own rule, the glass's valence edge passes over one filled level for every 20 anions, which in oxides usually puts it 0.2 to 0.7 eV under the highest, and with nitrogen can put it further. Its conduction edge passes over up to as many empty levels that are spread over fewer than ten atoms.", "run_times": ["r²SCAN and HSE06 on the channel's crystal in our DFT code (8 atoms): 26 s on 16 vCPUs (Intel Xeon).", "melt, quench and vibrations of the glass with PET-MAD, 6 runs (111 atoms): 1,173 to 3,582 s each on 4 vCPUs (AMD EPYC, Intel Xeon).", "r²SCAN relaxation of the glass in our DFT code, 6 runs (111 atoms): 244 to 624 s each on 16 vCPUs (AMD EPYC, Intel Xeon).", "levels of the glass in our DFT code, once with HSE06 and twice with dielectric-dependent PBE0, 6 runs (111 atoms): 825 to 2,469 s each on 16 vCPUs (Intel Xeon).", "melt and quench of the insulator on the channel with PET-MAD, 10 runs (221 atoms): 645 to 1,424 s each on 16 vCPUs (AMD EPYC, Intel Xeon).", "r²SCAN relaxation of the stack in our DFT code, 10 runs (221 atoms): 198 to 545 s each on 16 vCPUs (AMD EPYC, Intel Xeon)."]}